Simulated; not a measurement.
{"formula": "TlMnTeO6", "space_group": "P312", "property": "electric field gradients and quadrupole couplings", "method": {"name": "r²SCAN", "program": "dft", "known_error": "In our tests on 74 crystals, none a known magnet or with a U, 83 quadrupole couplings lay typically 10% from the measured ones, but small ones can be far off, and in four salts with nearly degenerate d orbitals Fe's Mössbauer splittings were mostly 1.6 to 3 times too large."}, "notes": ["The gradients are for atoms at rest. Vzz is the tensor's principal value of largest size. A coupling is the size of eQVzz/h, for the isotope's tabulated quadrupole moment Q (Stone, IAEA, INDC(NDS)-0833, 2021).", "Spin–orbit coupling is left out, which can move the gradients at and beside Tl and Te. In our tests it moved some heavy elements' by next to nothing, and Bi's in Bi₂Se₃ by over half.", "We haven't compared a gradient at Tl with measurement, so the known error doesn't cover it.", "The gradients are those of the magnetic state, whose order, uneven filling of the orbitals or slight distortion can give a site a gradient or an asymmetry that the structure's symmetry forbids. Where it makes a site's atoms differ, the largest is given. An NQR line leaves out the hyperfine field of that order, which would split it.", "The remaining notes are on the crystal's structure and ground state.", "Without a U, r²SCAN can turn an insulating oxide or halide with moments into a metal.", "r²SCAN can give a metal moments that are too large, or that the real one lacks, and can choose the wrong order."], "caution": "Some of these results are doubtful; see the notes after them.", "values": {"sites": {"Tl": {"Vzz_1e21_V_per_m2": -8.04, "asymmetry": 0.02}, "Mn": {"Vzz_1e21_V_per_m2": 1.09, "asymmetry": 0.01, "Vzz_axis": "along c", "isotope": "55Mn", "quadrupole_coupling_size_MHz": 8.73, "highest_NQR_line_MHz": 2.62}, "Te": {"Vzz_1e21_V_per_m2": 4.29, "asymmetry": 0.01}, "O": {"Vzz_1e21_V_per_m2": -10.1, "asymmetry": 0.67, "isotope": "17O", "quadrupole_coupling_size_MHz": 6.28, "highest_NQR_line_MHz": 1.75}}}, "structure": {"cell": {"a": 5.099, "c": 5.194}, "sites": [["Tl", "1a", 0, 0, 0], ["Mn", "1d", "1/3", "2/3", 0.5], ["Te", "1f", "2/3", "1/3", 0.5], ["O", "6l", 0.0055, 0.3824, 0.705]], "relaxed_in": "r²SCAN", "starting_structure": "a calculated one from the Alexandria database"}, "ground_state": {"method": "r²SCAN", "program": "dft", "energy_above_hull_meV_per_atom": 34, "magnetic_order": "ferromagnetic"}, "notes_on_the_results": {"notes": ["By Löwdin's projections, Mn's d orbitals hold 5.03 electrons, and dxy + dx²−y² − (dxz + dyz)/2 − dz² is +0.06, with z along the axis of Vzz. These counts move charge from anions to cations, so they compare only between sites with like neighbours, and to about 0.03 electron. A positive imbalance makes Vzz more positive, but uneven p orbitals, which aren't counted, often outweigh it.", "At Tl, Te and O, a coarser mesh of k-points may change the gradient by up to a quarter, or by 0.04 × 10²¹ V/m² where it is small.", "The remaining notes are on the crystal's structure and ground state.", "The crystal's relaxation began in space group C2 with 9 atoms in the primitive cell, and ended within 0.03 Å of the higher symmetry of space group P312."]}, "run_times": {"this_property": ["r²SCAN single point with electric field gradients, 2 runs (9 atoms, spin-polarised): 2.2 min (1,620 k-points) and 5.8 min (3,456 k-points) on 16 vCPUs (Intel Xeon).", "r²SCAN single point (9 atoms, 840 k-points, spin-polarised): 94 s on 16 vCPUs (Intel Xeon).", "Together these used 2.5 vCPU-hours."]}}